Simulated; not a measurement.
{"formula": "AgVAsO6", "space_group": "C2/c", "property": "magnetic ordering temperature, exchange couplings and magnons", "method": {"name": "r²SCAN fit to collinear orders' energies, with a classical Monte Carlo", "program": "The DFT code and UppASD 6.0.2", "known_error": "Our tests had too few crystals with such spins to give its error."}, "notes": ["These values belong to the calculated collinear order, which may well not be the real one, and another order would have others.", "The couplings are from the energies of collinear orders, with the relaxed crystal held. 19 runs were made, in cells of up to 72 atoms. The k-meshes have 24 to 54 points.", "The magnons are from linear spin-wave theory without anisotropy.", "The Curie–Weiss temperature is much rougher than an ordering temperature, and can have the wrong sign where couplings compete.", "A coupling's neighbours are the number of such pairs that an atom of its first site has, on average.", "With the same couplings, quantum spins S would have mean-field and Curie–Weiss temperatures (S + 1)/S times as large as these classical ones.", "The remaining notes are on the crystal's structure and ground state.", "r²SCAN can choose the wrong magnetic order, or give one to a crystal that really has none."], "caution": "The crystal's structure or ground state is in some doubt; see the notes after the results.", "values": {"neel_temperature_K": null, "mean_field_temperature_K": 165, "curie_weiss_temperature_K": -190, "model_keeps_the_order": true, "magnon_bandwidth_meV": 94, "fastest_magnon_speed_km_per_s": 78, "slowest_magnon_speed_km_per_s": 8.5, "mean_spins_with_what_they_induce_μB": {"Ag": 1.0}, "chief_couplings": [{"pair": "Ag–Ag", "distance_Å": 4.77, "neighbours": 2, "spins": "opposed", "J_meV": -0.6}, {"pair": "Ag–Ag", "distance_Å": 4.8, "neighbours": 2, "spins": "parallel", "J_meV": -1.6}, {"pair": "Ag–Ag", "distance_Å": 5.01, "neighbours": 2, "spins": "opposed", "J_meV": -6.3}, {"pair": "Ag–Ag", "distance_Å": 5.01, "neighbours": 2, "spins": "opposed", "J_meV": -0.39}, {"pair": "Ag–Ag", "distance_Å": 6.64, "neighbours": 2, "spins": "opposed", "J_meV": -15.6}]}, "structure": {"cell": {"a": 4.804, "b": 8.804, "c": 9.534, "beta": 92.13}, "sites": [["Ag", "4a", 0, 0, 0], ["V", "4e", 0, 0.3034, 0.25], ["As", "4e", 0, 0.631, 0.25], ["O", "8f", 0.1431, 0.4723, 0.3527], ["O", "8f", 0.1983, 0.2308, 0.8535], ["O", "8f", 0.1999, 0.156, 0.3621]], "relaxed_in": "r²SCAN", "starting_structure": "a calculated one from the Alexandria database"}, "ground_state": {"method": "r²SCAN", "program": "dft", "energy_above_hull_meV_per_atom": 73, "magnetic_order": "antiferromagnetic", "kind_of_order_is_decided_in_this_method": false}, "notes_on_the_results": {"notes": ["They are fitted to E = −Σ J e·e over pairs of unit vectors, so a positive J favours parallel spins. There are 7 couplings, out to 7.0 Å, which take in those of longer bonds. Of the couplings, 2 are too small to tell from none, and taken as none. The fit has no separate term for one bond within that reach, at 6.89 Å, so its coupling is either missing or taken in by others. The fit misses the energies by 0.39 meV per spin, where those energies span 46 meV per spin. Divalent silver is like divalent copper, for which KCuF₃ came out over four times too warm, and it has hardly been tested here.", "All of one atom's couplings add up to: Ag +42.7 meV. In such a sum each counts as positive where it favours this order. In the model, parallel spins lie 46 meV per spin above this order, with the structure held.", "In the model this order is stable against every small turn, so no spiral, canting or other order lies lower.", "In a classical Monte Carlo (UppASD) it orders at 90 K, against 165 K in mean field. In one direction the order has next to no stiffness, so the Monte Carlo's figure depends much on the shape of the sample that was simulated, and isn't given as a value.", "The remaining notes are on the crystal's structure and ground state.", "The crystal's relaxation began in space group P-31c with 18 atoms in the primitive cell, and didn't keep that symmetry.", "The magnetic order is undecided, since the states that were compared may fill their orbitals differently.", "Against the structure on which the magnetic orders were first compared, the lowest one's relaxation strains the crystal by up to 3.3% and shifts atoms by up to 0.36 Å.", "Without a U, the gap in r²SCAN of a compound with moments on an open d shell can be several times too narrow."]}, "run_times": {"this_property": ["r²SCAN single point, 19 runs (spin-polarised): from 17 s (36 atoms, 54 k-points) to 60 s (72 atoms, 36 k-points) on 16 vCPUs (AMD EPYC), summing to 12 min.", "UppASD, classical Heisenberg Monte Carlo temperature scan with the model's ground state and spin waves (4 spins and 20 couplings per cell, supercells of some thousands of spins): 19 s on 16 vCPUs (AMD EPYC).", "Together these used 3.4 vCPU-hours."]}}